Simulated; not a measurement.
{"formula": "AgInS2", "space_group": "I-42d", "property": "point defect", "of": {"defect": "interstitial H"}, "method": {"name": "HSE06 supercell at one k-point, with the atoms relaxed from where r²SCAN left them after a search in PBEsol, and corrected for its size, with r²SCAN's changes of energy in a larger supercell of 96 atoms", "program": "VASP 6.6.1, with our DFT code for the band gap and the permittivities, and pydefect 0.10.1 for the correction", "known_error": "Hydrogen's levels were 0.09 eV from measured ones on average in eight semiconductors; those tests had no larger supercell and no relaxation in the hybrid."}, "notes": ["Charges from +1 to −1 were calculated, in a supercell of 48 atoms whose images lie 10.9 Å apart. There, at one mean-value k-point, away from Γ, VASP relaxed 13 defect structures with PBEsol, and then, with r²SCAN, the best at each charge that the defect held. A relaxation stops, often at its first step in the second functional, once it is predicted to gain under 4 meV more in the first or 8 meV in the second, and that gain is counted. One that runs out of steps may have up to 50 meV left. The size correction (after Kumagai and Oba) uses a static permittivity of 9.5 to 10.1 by axis.", "Only its likeliest places were calculated, so a lower one may have been missed. Only the nearest neighbours are listed, so longer bonds may be left out.", "A shallow level's depth isn't the hybrid's own, since the model takes its mass and permittivity from the study in r²SCAN.", "The remaining notes are on the crystal's structure and ground state.", "r²SCAN puts Cu's and Ag's filled d levels too high, so such a compound's gap is typically 0.6 to 1.1 eV too narrow, and can close."], "caution": "Some of these results are doubtful; see the notes after them.", "structure": {"cell": {"a": 5.897, "c": 11.328}, "sites": [["Ag", "4a", 0, 0, 0], ["In", "4b", 0, 0, 0.5], ["S", "8d", 0.2618, 0.25, 0.125]], "relaxed_in": "r²SCAN", "starting_structure": "a measured one from the Crystallography Open Database"}, "values": {"host_band_gap_eV": 1.53, "stable_charges": [1, 0], "transition_levels": [{"charges": "+1/0", "above_valence_band_eV": 1.51, "below_conduction_band_eV": 0.02, "kind": "shallow donor"}]}, "ground_state": {"method": "r²SCAN", "program": "our DFT code", "energy_above_hull_meV_per_atom": 0, "magnetic_order": "none"}, "notes_on_the_results": {"notes": ["VASP then relaxed the perfect cell and four of the defect's structures in HSE06, on the same lattice. The perfect cell's atoms moved by up to 0.02 Å, which gained 0.03 eV, and the defect's structures were given the same moves beforehand. The valence-band top is the perfect cell's highest level, moved by r²SCAN's step from its k-point to the true top. The gap of 1.53 eV is HSE06's by our DFT code on r²SCAN's structure, plus the 0.06 eV by which relaxing widened it at the cell's k-point.", "With r²SCAN, VASP also relaxed the states that are stable or nearly so in a larger supercell, of 96 atoms whose images lie 13.7 Å apart, and corrected them likewise. That changed their energies by 0.00 eV at +1 and +0.05 eV at −1. HSE06 wasn't run in that cell, and its energies at those charges are given the same changes.", "As the Fermi level rises through the gap, the defect's charge goes from +1 to 0. (+1/0) is shallow: no deeper state of its electron was found, and a hydrogen-like model with a calculated band mass of 0.15 free-electron masses binds it by roughly 0.022 eV. No negative state was found to be stable in the gap (though the crossing (+1/−1) lies only 0.22 eV inside the conduction band).", "Counting from the valence-band top, the study from r²SCAN's energies, in HSE06's gap of 1.47 eV on r²SCAN's structure, has (+1/0) shallow, about 0.022 eV from the conduction-band bottom by a hydrogen-like model.", "At a charge of +1, it has 1 S at 1.34 Å, and one Ag atom has moved 0.8 Å away from it.", "At a charge of −1 it can rearrange, but the best such structure that was found misses being stable by 0.46 eV where it comes nearest: it has 2 In at 1.99 Å.", "The defect's own relaxation in HSE06 gained 0.01 eV at +1, 0.01 eV at 0 and 0.01 eV at −1.", "From H₂ gas at 1000 K and 1 bar, whatever else that would form, H⁺ costs 0.22 eV with the Fermi level at the valence-band top.", "These further numbers aren't settled. Another state at a charge of 0 isn't counted, since some of the charge is in a band. If it is counted, then by HSE06's own states, at +1, 0 and −1, (+1/0) lies 0.61 eV inside the conduction band. The energy of so spread an electron depends on the cell. At its one k-point, the perfect crystal's lowest empty level lies 0.94 eV above the conduction-band bottom, and the electron gains up to 0.11 eV by exchange with itself."]}, "run_times": {"this_property": ["Our DFT code, r²SCAN single point (8 atoms, 75 k-points): 8 s on 4 vCPUs (Intel Xeon).", "Our DFT code, HSE06 single point with band energies (8 atoms, 75 k-points, bands at 2 k-points): 42 s on 16 vCPUs (AMD EPYC).", "Our DFT code, r²SCAN single point with band energies (8 atoms, 5×5×5 k-mesh, bands at 4 k-points): 10 s on 4 vCPUs (AMD EPYC).", "Our DFT code, r²SCAN DFPT Γ-point phonons, permittivity and Born charges with their ground state (8 atoms, 147 k-points, further k-points of its own for the field's response): 46 s on 16 vCPUs (Intel Xeon).", "pydefect, finite-size charge corrections, 18 runs: 2 to 3 s each on 4 vCPUs, summing to 38 s.", "Its runs, timed or not, include those on the perfect crystal, and the semilocal search for the defect's structures."]}}